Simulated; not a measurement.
{"formula": "SrRuAs2", "space_group": "P4/nmm", "property": "relaxed structure and formation energy", "method": {"name": "r²SCAN", "program": "dft", "known_error": "On compounds other than oxides and halides in our tests, it missed measured formation enthalpies by 0.06 eV per atom and volumes by 1.6% on average. Its competing phases and elements may have used any of our builds. Put on one zero, their energies agreed within 0.13 meV per atom in nine of ten, but about one magnetic run in fifty ended in another state."}, "notes": ["A learned potential took the relaxation's first steps, and DFT finished it. No distortion of lower symmetry was looked for, except any that an order of spins or orbitals brings, so the crystal may be unstable against one.", "The hull is built from a list of measured and predicted phases of these elements, in the same method. Most of those were relaxed by a learned potential and then loosely by DFT, which in a few left the potential's cell as it was.", "In our tests the cohesive energies of 22 transition metals missed by 0.4 eV per atom on average, and a compound carries its elements' errors in proportion.", "The states at the Fermi level are averaged over about 0.1 eV.", "A label such as As1 counts that element's sites, in the structure's order.", "The formation energy is relative to fcc Sr (ferromagnetic in r²SCAN, unlike the real metal; the moments lower that metal by about 8 meV per Sr atom), hcp Ru and black As (not its usual form).", "Our list of phases has no other structure of this formula, so none was compared."], "values": {"formation_energy_eV_per_atom": -0.786, "energy_above_hull_meV_per_atom": 78, "cohesive_energy_eV_per_atom": 4.24, "band_gap_eV": 0.0, "states_at_fermi_level_per_eV_per_atom": 0.4, "unenhanced_sommerfeld_coefficient_mJ_per_K2_per_mol_of_atoms": 0.94, "density_g_per_cm3": 6.29, "volume_Å3_per_atom": 22.33, "magnetic_order": "none", "dimensions_of_bonding": 3, "is_polar": false, "nearest_neighbours_Å": {"Ru–As": 2.42, "As–As": 2.88, "Sr–As": 3.2}, "neighbours": {"Sr": "8 As (4 at 3.20 and 4 at 3.30 Å)", "Ru": "4 As at 2.42 Å and 4 Ru at 2.88 Å [RuAs₄ tetrahedron, angles 107 to 114°]", "As1": "4 As at 2.88 Å and 4 Sr at 3.20 Å", "As2": "4 Ru at 2.42 Å and 4 Sr at 3.30 Å"}, "shortest_distances_of_other_pairs_Å": {"Sr–Ru": 3.56}, "lowest_mixture_of_other_formulas": [{"formula": "SrRu2As2", "space_group": "I4/mmm", "share_of_atoms": 0.417, "formation_energy_eV_per_atom": -0.769, "structure_is_from": "the Materials Project"}, {"formula": "SrAs", "space_group": "P-62m", "share_of_atoms": 0.333, "formation_energy_eV_per_atom": -1.291, "structure_is_from": "the Materials Project"}, {"formula": "RuAs2", "space_group": "Pnnm", "share_of_atoms": 0.25, "formation_energy_eV_per_atom": -0.451, "structure_is_from": "the Materials Project"}], "energy_above_that_mixture_meV_per_atom": 78}, "structure": {"origin_choice": 2, "cell": {"a": 4.072, "c": 10.773}, "sites": [["Sr", "2c", 0.25, 0.25, 0.271], ["Ru", "2a", 0.75, 0.25, 0], ["As", "2b", 0.75, 0.25, 0.5], ["As", "2c", 0.25, 0.25, 0.8779]], "relaxed_in": "r²SCAN", "before_relaxation": {"source": "a calculated one from the Alexandria database", "space_group": "P4/nmm", "origin_choice": 2, "cell": {"a": 4.101, "c": 10.793}, "sites": [["Sr", "2c", 0.25, 0.25, 0.2694], ["Ru", "2a", 0.75, 0.25, 0], ["As", "2b", 0.75, 0.25, 0.5], ["As", "2c", 0.25, 0.25, 0.876]]}}, "notes_on_the_results": {"notes": ["Through its 8 As, Sr shares faces with 4 Sr, edges with 4 Sr and 4 Ru, and corners with 4 Sr and 8 Ru. Through its 4 As, Ru shares edges with 4 Sr and 4 Ru, and corners with 8 Sr and 4 Ru (Ru–As–Ru 114°).", "No lower state came from starting with parallel or opposed spins."]}, "run_times": {"relaxation_and_ground_state": ["The learned potential PET-MAD, first guess at the structure, which DFT may not use (8 atoms): 14 s on 4 vCPUs (Intel Xeon).", "r²SCAN single point, 9 runs: from 10 s (8 atoms, 64 k-points, spin-polarised) to 30 s (8 atoms, 196 k-points, spin-polarised, light settings) on 4 vCPUs (AMD EPYC), summing to 2.3 min.", "r²SCAN single point, 2 runs (16 atoms, spin-polarised, light settings): 11 s (100 k-points) and 12 s (108 k-points) on 16 vCPUs (AMD EPYC).", "r²SCAN relaxation (8 atoms, 256 k-points, 5 steps): 30 s on 4 vCPUs (AMD EPYC).", "r²SCAN relaxation (8 atoms, 486 k-points, 4 steps): 9 s on 16 vCPUs (AMD EPYC).", "r²SCAN single point with band energies (8 atoms, 256 k-points, bands at 126 k-points): 17 s on 4 vCPUs (AMD EPYC).", "Together these used 22 vCPU-minutes."]}}